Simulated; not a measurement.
{"formula": "BaN2F", "space_group": "Pmmn", "property": "magnetic ground state among collinear orders", "method": {"name": "r²SCAN", "program": "dft", "known_error": "On metals with no moment on V to Ni or in an f shell in our tests, it told rightly whether a magnet has a net moment or is an antiferromagnet in 4 of 7, gave moments to 7 of 18 that have no magnetic order, and made weak magnets' moments several times too large. Its competing phases and elements may have used any of our builds. Put on one zero, their energies agreed within 0.13 meV per atom in nine of ten, but about one magnetic run in fifty ended in another state."}, "notes": ["The moments are spins alone, and a site's is that within a sphere whose radius is about 0.4 of its atom's shortest bond.", "The polarisation is averaged over about 0.1 eV.", "r²SCAN can give a metal moments that are too large, or that the real one lacks, and can choose the wrong order."], "caution": "Some of these results are doubtful; see the notes after them.", "values": {"magnetic_order": "ferromagnetic", "kind_of_order_is_decided_in_this_method": false, "net_moment_μB_per_formula_unit": 1.0, "magnetisation_T": 0.17, "site_moments_μB": {"N": 0.15}, "spin_polarisation_at_fermi_level_percent": 100, "whole_band_gap_of_the_insulating_spin_eV": 6.15, "list_of_orders": [{"order": "spins opposed in none of the N–N pairs at 3.06 Å, none at 4.27 Å and all at 5.60 Å", "energy_meV_per_magnetic_atom": -0.3}, {"order": "parallel spins", "energy_meV_per_magnetic_atom": 0}, {"order": "spins opposed in half of the N–N pairs at 3.06 Å, none at 4.27 Å and half at 5.60 Å (0.2 μB on only half of the N)", "energy_meV_per_magnetic_atom": 18.5}, {"order": "spins opposed in all of the N–N pairs at 4.27 Å (0.2 μB on only half of the N)", "energy_meV_per_magnetic_atom": 25}]}, "structure": {"origin_choice": 2, "cell": {"a": 4.27, "b": 4.688, "c": 6.892}, "sites": [["Ba", "2a", 0.25, 0.25, 0.2094], ["N", "4e", 0.25, 0.1251, 0.6341], ["F", "2b", 0.25, 0.75, 0.0248]], "relaxed_in": "r²SCAN", "starting_structure": "a calculated one from the Alexandria database"}, "ground_state": {"method": "r²SCAN", "program": "dft", "energy_above_hull_meV_per_atom": 68}, "notes_on_the_results": {"notes": ["By their coarse meshes of k-points, the list's energies can be several meV off.", "The magnetic order is undecided, since the lowest states are too close to rank with confidence. One of them has opposed spins and no net moment, and the values are for another.", "No state is clearly lower than this one, of those found from 12 collinear starts. The list's distances and energies, per N, are from rougher runs with fewer k-points, on the structure relaxed from parallel spins. With the full k-points, and relaxed only where that promised a gain, the best other state lies 0.3 meV per N lower. That is so slight that parallel spins are shown by convention. The list leaves out the state without moments, which lies at +76.", "It is a half-metal, with its gap in the minority spin.", "The ground state's bands, in r²SCAN, touch or overlap only slightly, and that functional can close a real gap."]}}